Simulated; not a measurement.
{"formula": "Na3Dy3PaS8", "space_group": "R-3m", "property": "effective masses", "method": {"name": "r²SCAN without spin–orbit coupling or phonons, as the bare bands' conductivity masses, averaged over each edge's carriers at 300 K", "program": "Our DFT code and BoltzTraP2 26.3.1", "known_error": "We have no test on magnets or on bands as narrow as its holes', whose masses depend strongly on the functional, and whose real carriers often hop as small polarons."}, "notes": ["A carrier's mass is the harmonic mean over directions.", "The distance to the next band is the least at one k-point, among the states within 0.1 eV of the edge.", "A density-of-states mass is that of one band with both spins which would hold as many carriers.", "Real 4f levels, which are left out, can lie within the gap, and then take the place of a band edge.", "The moments are held in their order, which a real crystal may have lost at 300 K. Another order, even of nearly the same energy, can halve or double a heavy mass.", "Values are capped at 50 mₑ. A heavier mass is only rough, and the interpolation's noise can make it far too light.", "In reality an actinide's 5f bands are much changed by spin–orbit coupling and by correlation, which are left out, so the figures for any edge that is made of them are only a rough guide.", "Coordinates of k are in the reciprocal axes of the conventional cell.", "The remaining notes are on the crystal's structure and ground state.", "Few compounds of Pa have been made, so a missing competing phase is likelier than usual.", "Dy is calculated as trivalent, with its 4f electrons held in the core, so their moment and levels are left out. Its PAW file is pslibrary's, regenerated with an added f projector that was set by agreement with VASP.", "A partly filled 5f shell has several states in r²SCAN, and a calculation can end in one that is up to 0.1 eV per atom above the lowest, with another gap and another ranking of the magnetic orders.", "r²SCAN puts the filled 5f levels of protactinium too high and the empty ones too low, so the real gap may be much wider than r²SCAN's.", "The ground state's values with spin–orbit coupling are our DFT code's without it, plus the changes that VASP finds in r²SCAN, since our DFT code can't add it with our PAW files that hold 4f electrons in the core.", "r²SCAN can choose the wrong magnetic order, or give one to a crystal that really has none."], "caution": "Some of these results are doubtful; see the notes after them.", "structure": {"cell": {"a": 7.989, "c": 19.898}, "sites": [["Na", "9d", 0.5, 0, 0.5], ["Dy", "9e", 0.5, 0, 0], ["Pa", "3a", 0, 0, 0], ["S", "6c", 0, 0, 0.2577], ["S", "18h", 0.1659, 0.8341, 0.0746]], "relaxed_in": "r²SCAN", "starting_structure": "a calculated one from the Alexandria database"}, "values": {"electron_mass_mₑ": 0.95, "electron_masses_by_direction_mₑ": {"in the ab plane": 0.94, "along c": 0.98}, "electron_density_of_states_mass_mₑ": 0.58, "effective_density_of_conduction_states_at_300_K_per_cm3": 1.1e+19, "conduction_bottom_at": "Γ", "distance_to_the_next_conduction_band_of_its_spin_eV": 0.05, "distance_to_the_conduction_bottom_of_the_other_spin_eV": 0.1, "hole_mass_mₑ": "over 50", "hole_masses_by_direction_mₑ": {"in the ab plane": 38, "along c": "over 50"}, "hole_density_of_states_mass_mₑ": 10, "effective_density_of_valence_states_at_300_K_per_cm3": 8.5e+20, "valence_top_at": "zone-boundary point k = (0, 0, 1.5)", "distance_to_the_next_valence_band_of_its_spin_eV": 2.34, "distance_to_the_valence_top_of_the_other_spin_eV": 2.33}, "ground_state": {"method": "r²SCAN", "program": "our DFT code", "energy_above_hull_meV_per_atom": 20, "magnetic_order_without_4f_moments": "ferromagnetic", "kind_of_order_is_decided_in_this_method": false}, "notes_on_the_results": {"notes": ["The valence band comes within 0.02 eV of its top at Γ too.", "Holes, whose edge lies at the zone-boundary point k = (0, 0, 1.5): 38.3 mₑ in the ab plane and 220 along c, with a harmonic mean of 53. Their band comes within 0.02 eV of that edge at Γ, where the gap counts as direct. Their density-of-states mass, that of one band with both spins which would hold as many carriers as all their valleys do, is 10.5 mₑ. At the edge's own wavevector, the next band of its spin lies 2.44 eV lower. Among the states within 0.1 eV of the edge, that vertical distance falls to about 2.34 eV. The other spin's edge lies about 2.33 eV lower.", "The gap of these bands, 0.49 eV, is well under HSE06's, 1.72, so their edges may be other states than the real ones, or have other shapes.", "The remaining notes are on the crystal's structure and ground state.", "The ground state's moments on protactinium are the spins alone, without the orbital moments that spin–orbit coupling brings. The real moments on protactinium, and their order, may be quite different, or they may vanish.", "The magnetic order is undecided, since the lowest states are too close to rank with confidence. The spins lie 8.0 Å or more apart and hardly couple, so they would be paramagnetic at all but the lowest temperatures.", "The gap depends on the order: in r²SCAN and on the same k-points, another state, with opposed spins and no net moment, has a gap that is 0.07 eV wider.", "The ground state's band edges weren't searched for again with spin–orbit coupling, so its gap with that may be too wide."]}, "run_times": {"this_property": ["Our DFT code, r²SCAN single point with band energies, 5 runs (15 atoms, 128 k-points, spin-polarised): from 19 s (bands at 28 k-points) to 89 s (bands at 86 k-points) on 16 vCPUs (Intel Xeon), summing to 4.3 min.", "BoltzTraP2, band interpolation and Boltzmann transport (15 atoms, 7 bands, 105 irreducible k-points): 3 s on 4 vCPUs (AMD EPYC).", "Together these used 70 vCPU-minutes."]}}